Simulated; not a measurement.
{"formula": "FePt6Zn5", "space_group": "Immm", "property": "magnetic ground state among collinear orders", "method": {"name": "r²SCAN", "program": "dft", "known_error": "On metals of V to Ni other than oxides and halides in our tests, it told rightly whether a magnet has a net moment or is an antiferromagnet in 82 of 96, made strong magnets' net moments 14% too large on average, and gave moments to 13 of 22 that have no magnetic order. Its competing phases and elements may have used any of our builds. Put on one zero, their energies agreed within 0.13 meV per atom in nine of ten, but about one magnetic run in fifty ended in another state."}, "notes": ["The moments are spins alone, and a site's is that within a sphere whose radius is about 0.4 of its atom's shortest bond.", "A label such as Pt2 counts that element's sites, in the structure's order.", "The values with spin–orbit coupling rest on a further run, with no atom moved and the spins started along c. All the others leave it out.", "r²SCAN puts the magnetic metals Cr, Fe and Co too low in energy beside many of their compounds, so one that has been made can seem unstable, most of all where that element is among its competing phases.", "Plain r²SCAN's moments in the antiferromagnetic metals that we tested were about right where the measured ones are large, but 1 to 2 μB too high where those are about 2 μB or less. Plain r²SCAN also gives moments, small or large, to many metals that have no magnetic order."], "caution": "Some of these results are doubtful; see the notes after them.", "values": {"magnetic_order": "antiferromagnetic", "kind_of_order_is_decided_in_this_method": false, "net_moment_μB_per_formula_unit": 0.0, "site_moments_μB": {"Fe": [3.44, -3.44], "Pt2": [0.06, -0.06]}, "with_spin_orbit": {"sizes_of_spin_moments_μB": {"Fe": 3.43}}, "without_it_on_the_same_k_points": {"sizes_of_spin_moments_μB": {"Fe": 3.45}}, "list_of_orders": [{"order": "the ground state's order (spins opposed in all of the Fe–Fe pairs at 4.03 Å, all at 6.99 Å and half at 7.25 Å)", "energy_meV_per_magnetic_atom": -11.4}, {"order": "parallel spins", "energy_meV_per_magnetic_atom": 0}, {"order": "spins opposed in all of the Fe–Fe pairs at 4.03 Å, none at 6.99 Å and half at 7.25 Å", "energy_meV_per_magnetic_atom": 12.2}, {"order": "spins opposed in none of the Fe–Fe pairs at 4.03 Å, all at 6.99 Å and half at 7.25 Å", "energy_meV_per_magnetic_atom": 14.3}]}, "structure": {"cell": {"a": 4.042, "b": 6.96, "c": 12.072}, "sites": [["Fe", "2a", 0, 0, 0], ["Pt", "4h", 0, 0.2544, 0.5], ["Pt", "8l", 0, 0.2477, 0.1665], ["Zn", "2d", 0.5, 0, 0.5], ["Zn", "4i", 0, 0, 0.3353], ["Zn", "4j", 0.5, 0, 0.1669]], "relaxed_in": "r²SCAN", "starting_structure": "a calculated one from the Alexandria database"}, "ground_state": {"method": "r²SCAN", "program": "dft", "energy_above_hull_meV_per_atom": 12}, "notes_on_the_results": {"notes": ["By their coarse meshes of k-points, the list's energies can be several meV off.", "The magnetic order is undecided, since the lowest states are too close to rank with confidence. One of them has a net moment of 3.9 μB per formula unit, and the values are for another. Spins are opposed in all of the Fe–Fe pairs at 4.04 Å. The spins form alternating (110) layers, 3.5 Å apart.", "This is the lowest state found from six collinear starts. The list's distances and energies, per Fe, are from rougher runs with fewer k-points, on the structure relaxed from parallel spins. With the two compared states relaxed and with the full k-points, this state lies 3.8 meV per Fe below parallel spins. The list leaves out further states, from +33 up."]}}